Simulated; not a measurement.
{"series": "cyclo[C(CHCH2)CHCHCHCH]*, on the clean faces of conductors", "what_changes": "the face", "about": "These values are gathered from the members' own records, and the series may have further members that aren't given here. A pair of members is compared in the methods that have both. The methods disagree on it if two put it in opposite orders, each by more than any stated margin, and it's otherwise too close to tell if one is within that margin. Signs are counted likewise. A percentage is null where the mean size is within the margin. Agreement between methods doesn't show that they're right.", "quantities": [{"quantity": "the energy of 7 CH4(g) → cyclo[C(CHCH2)CHCHCHCH]* + 10.5 H2(g), in eV", "methods_and_checks": ["Plane-wave PAW DFT. rev-vdW-DF2 made the structures and vibrations, from starts that learned potentials proposed, and r²SCAN+rVV10, optB88-vdW and RPBE are single points on those structures. optB88-vdW is close kin to rev-vdW-DF2, so their agreement shows little, and RPBE has no dispersion, so it binds large fragments too weakly. A star marks what is adsorbed. Each fragment is alone in its cell on a clean face, where a film that grows is crowded and rough. Energies are electronic, with no zero-point energy unless they say so. Against 9 binding energies of H, O and small molecules on Ru, Rh and Ir, derived from measurements, the mean absolute error was 0.33 eV (29% of the mean size) in rev-vdW-DF2, 0.49 (43%) in r²SCAN+rVV10, 0.33 (29%) in optB88-vdW and 0.29 (25%) in RPBE. In rev-vdW-DF2, all of them were too strong. RPBE's error is mostly that of NH₃ and two alkanes, which it binds too weakly or not at all. In rev-vdW-DF2, 7 differences between them of over 0.2 eV (0.61 on average) were 25% off, and 100% had the right sign. So rev-vdW-DF2 missed our pass mark (0.2 eV and 25%, with differences under 50% off and 85% right in sign). Trends between faces are barely tested. No measured case had a halogen, a precursor or a large ligand, or was on Mo or a compound."], "members": [{"member": "Co(0001)", "rev-vdW-DF2": 5.85, "r²SCAN+rVV10": 6.93, "optB88-vdW": 6.03, "RPBE": 8.81}, {"member": "CoAl(110)", "rev-vdW-DF2": 6.03, "r²SCAN+rVV10": 6.68, "optB88-vdW": 6.2, "RPBE": 8.57}, {"member": "CsCl-type RuSi(110)", "rev-vdW-DF2": 6.94, "r²SCAN+rVV10": 7.93, "optB88-vdW": 6.99, "RPBE": 9.43}, {"member": "Ir(111)", "rev-vdW-DF2": 4.99, "r²SCAN+rVV10": 5.54, "optB88-vdW": 5.17, "RPBE": 7.82}, {"member": "Ir(211)", "rev-vdW-DF2": 4.5, "r²SCAN+rVV10": 5.05, "optB88-vdW": 4.67, "RPBE": 7.03}, {"member": "IrAl(110)", "rev-vdW-DF2": 6.07, "r²SCAN+rVV10": 6.74, "optB88-vdW": 6.27, "RPBE": 8.53}, {"member": "IrSi(011)", "rev-vdW-DF2": 6.69, "r²SCAN+rVV10": 7.41, "optB88-vdW": 6.76, "RPBE": 9.04}, {"member": "Mo(110)", "rev-vdW-DF2": 4.48, "r²SCAN+rVV10": 5.16, "optB88-vdW": 4.65, "RPBE": 7.13}, {"member": "Ni(111)", "rev-vdW-DF2": 5.8, "r²SCAN+rVV10": 6.57, "optB88-vdW": 5.94, "RPBE": 8.67}, {"member": "NiAl(100)", "rev-vdW-DF2": 5.05, "r²SCAN+rVV10": 5.84, "optB88-vdW": 4.99, "RPBE": 7.27}, {"member": "NiSi(010)", "rev-vdW-DF2": 5.58, "r²SCAN+rVV10": 6.22, "optB88-vdW": 5.65, "RPBE": 8.0}, {"member": "Ni₂Al₃(10-11)", "rev-vdW-DF2": 5.7, "r²SCAN+rVV10": 6.63, "optB88-vdW": 5.61, "RPBE": 7.76}, {"member": "Rh(100)", "rev-vdW-DF2": 4.45, "r²SCAN+rVV10": 5.0, "optB88-vdW": 4.55, "RPBE": 7.2}, {"member": "Rh(111)", "rev-vdW-DF2": 5.01, "r²SCAN+rVV10": 5.57, "optB88-vdW": 5.14, "RPBE": 7.8}, {"member": "Rh(211)", "rev-vdW-DF2": 4.82, "r²SCAN+rVV10": 5.43, "optB88-vdW": 4.9, "RPBE": 7.35}, {"member": "Ru(0001)", "rev-vdW-DF2": 4.73, "r²SCAN+rVV10": 5.35, "optB88-vdW": 4.94, "RPBE": 7.58}, {"member": "Ru(10-11)", "rev-vdW-DF2": 4.54, "r²SCAN+rVV10": 5.17, "optB88-vdW": 4.71, "RPBE": 7.38}, {"member": "δ-Ni₂Si(100)", "rev-vdW-DF2": 6.02, "r²SCAN+rVV10": 6.85, "optB88-vdW": 6.05, "RPBE": 8.31}], "agreement": {"margin": 0.05, "all methods but RPBE": {"on_each_member's_sign": {"agree": 18, "disagree": 0}, "on_each_pair's_order": {"agree": 133, "disagree": 8, "too_close_to_tell": 12}}, "all methods": {"on_each_member's_sign": {"agree": 18, "disagree": 0}, "on_each_pair's_order": {"agree": 125, "disagree": 19, "too_close_to_tell": 9}}, "r²SCAN+rVV10 against rev-vdW-DF2": {"on_each_member's_sign": {"agree": 18, "disagree": 0}, "on_each_pair's_order": {"agree": 137, "disagree": 4, "too_close_to_tell": 12}, "mean_difference": 0.712, "mean_absolute_difference_as_percent_of_the_mean_size": 13.2, "mean_absolute_difference_in_changes_between_members_as_percent_of_their_mean_size": 19.4}, "optB88-vdW against rev-vdW-DF2": {"on_each_member's_sign": {"agree": 18, "disagree": 0}, "on_each_pair's_order": {"agree": 138, "disagree": 1, "too_close_to_tell": 14}, "mean_difference": 0.109, "mean_absolute_difference_as_percent_of_the_mean_size": 2.3, "mean_absolute_difference_in_changes_between_members_as_percent_of_their_mean_size": 10.6}, "RPBE against rev-vdW-DF2": {"on_each_member's_sign": {"agree": 18, "disagree": 0}, "on_each_pair's_order": {"agree": 128, "disagree": 13, "too_close_to_tell": 12}, "mean_difference": 2.58, "mean_absolute_difference_as_percent_of_the_mean_size": 47.7, "mean_absolute_difference_in_changes_between_members_as_percent_of_their_mean_size": 33.0}}}]}